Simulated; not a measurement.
{"formula": "YRuCuGe2", "space_group": "I-4m2", "property": "Bader charges", "method": {"name": "r²SCAN, with Bader's analysis of the density", "program": "our DFT code", "known_error": "In our tests on over 100 crystals, our DFT code's and VASP's mean charges of an element differed by 0.01 e in the median, and by about 0.3 e at most, in perchlorates, where our DFT code's match a calculation with all the electrons."}, "notes": ["A Bader charge is not an oxidation state: in a salt it's usually smaller, and in an alloy it also counts how the atoms share the space.", "Our own script averages the atoms' charges, and gives any maximum of the density on a bond between two like atoms of a non-metal or metalloid to those atoms.", "Electrons between the atoms, as in an electride, count as an atom's unless the density has a maximum there."], "caution": "The crystal's structure or ground state is in some doubt; see the notes after the results.", "values": {"mean_charges_e": {"Y": 1.73, "Ru": -0.65, "Cu": -0.09, "Ge": -0.49}, "mean_basin_volumes_Å3": {"Y": 15.6, "Ru": 19.4, "Cu": 13.6, "Ge": 18.5}}, "structure": {"cell": {"a": 4.049, "c": 10.446}, "sites": [["Y", "2a", 0, 0, 0], ["Ru", "2c", 0, 0.5, 0.25], ["Cu", "2d", 0, 0.5, 0.75], ["Ge", "4e", 0, 0, 0.3796]], "relaxed_in": "r²SCAN", "starting_structure": "a calculated one from the Alexandria database"}, "ground_state": {"method": "r²SCAN", "program": "our DFT code", "energy_above_hull_meV_per_atom": 95, "magnetic_order": "antiferromagnetic", "kind_of_order_is_decided_in_this_method": false}, "notes_on_the_results": {"notes": ["The remaining notes are on the crystal's structure and ground state.", "The magnetic order is undecided, since the lowest states are too close to rank with confidence. Only some starts reach its moments, and DFT often gives such a metal moments that the real one lacks, so this one's may not be real.", "The ground state leaves out spin–orbit coupling, which is strong on Ru, and can change or remove the moments, and with them the order and any gap."]}, "run_times": {"this_property": ["Our DFT code, r²SCAN single point with Bader charges (10 atoms, 576 k-points, spin-polarised): 2.5 min on 16 vCPUs (Intel Xeon)."]}}